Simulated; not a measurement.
{"formula": "SrScGa", "space_group": "P4/nmm", "property": "orbital make-up of the electronic states", "method": {"name": "r²SCAN, with Löwdin's projections of the states", "program": "our DFT code", "known_error": "In our tests on 61 crystals, our DFT code and VASP agreed within 0.05 eV on a centre and 1 point on a share nine times in ten, but another choice of orbitals often changes a share by 10 to 60% of itself, and typically moves a centre by 0.1 eV, or by 0.3 for an early metal's d and 0.7 for a metal's p."}, "notes": ["Our DFT code projects the states on free atoms' orbitals, made orthogonal by Löwdin's method, and our own script averages over energy, so counts and shares are approximate.", "A shell's centre is the mean energy of the middle 80% of its filled states, over all its element's atoms, and its marks are the means around their 10% and 90% points. Its count includes its share of the bonds, so a formally empty shell has one too.", "Energies are from the Fermi level, and states are counted down to −17 eV. A shell may have gaps between its marks, so its centre is a mean and needn't be a level. Weight in a distant band can pull a mark far out, and the centre too.", "Densities of states are of both spins, and are converged to about 5%, except beside narrow peaks and in dips. Those at the Fermi level are averaged over about 0.1 eV, so beside a steep edge they take in its tail.", "The rest of the states lies in shells that aren't named, such as most elements' outer s, or in no orbital, as between the atoms. Most metals' empty p shells aren't projected on, so their neighbours' counts and shares take in part of that weight.", "The empty d shell of Sr is projected on for the shares, and not for the counts.", "The d shells of Sr and Sc are wide enough to take in part of the neighbours' states, so their weight in the filled states and at the Fermi level can be too high.", "The remaining notes are on the crystal's structure and ground state.", "r²SCAN can give a metal moments that are too large, or that the real one lacks, and can choose the wrong order."], "structure": {"origin_choice": 2, "cell": {"a": 3.695, "c": 12.321}, "sites": [["Sr", "2c", 0.25, 0.25, 0.1464], ["Sc", "2c", 0.25, 0.25, 0.423], ["Ga", "2c", 0.25, 0.25, 0.6748]], "relaxed_in": "r²SCAN", "starting_structure": "a calculated one from the Alexandria database"}, "values": {"filled_shells": {"Sc 3d": {"electrons_per_atom": 1.8, "centre_eV": -1.34, "lower_mark_eV": -4.4, "upper_mark_eV": -0.3}, "Ga 4s": {"electrons_per_atom": 1.4, "centre_eV": -6.16, "lower_mark_eV": -7.3, "upper_mark_eV": -3.5}, "Ga 4p": {"electrons_per_atom": 2.8, "centre_eV": -1.69, "lower_mark_eV": -3.7, "upper_mark_eV": -0.5}}, "states_at_the_fermi_level_per_eV_per_atom": 0.45, "mean_states_per_eV_per_atom_in_ranges_from_the_fermi_level": {"−1.5 to 0 eV": 0.77, "−0.3 to 0 eV": 0.49, "0 to 0.3 eV": 0.55, "0 to 1.5 eV": 0.88}, "shares_at_the_fermi_level_percent": {"Sc 3d": 46, "Ga 4p": 27, "Sr 4d": 19, "Ga 4s": 2, "the rest": 7}, "states_at_the_fermi_level_per_eV_per_atom_of_its_element": {"Sr 4d": 0.26, "Sc 3d": 0.62, "Ga 4s": 0.021, "Ga 4p": 0.36}}, "ground_state": {"method": "r²SCAN", "program": "our DFT code", "energy_above_hull_meV_per_atom": 84, "magnetic_order": "antiferromagnetic"}, "notes_on_the_results": {"notes": ["Within 1.5 eV of the Fermi level the density of states, per eV and atom and averaged over about 0.1 eV, is highest (1.45) at +0.65 eV. Within 1.5 eV of the Fermi level it is lowest (0.45) at the Fermi level.", "The remaining notes are on the crystal's structure and ground state.", "Another structure of this formula, one built by analogy with a form of SrScPt, in space group P4/nmm too but with its atoms arranged differently, lies 76 meV per atom below the crystal."]}, "run_times": {"this_property": ["Our DFT code, r²SCAN single point with density of states, 2 runs (12 atoms, 300 k-points, 972-point k-mesh for the density of states, spin-polarised): 60 to 64 s each on 16 vCPUs (Intel Xeon).", "Of these, the runs added for the analysis of the shells (methods run: r²SCAN) used 16 vCPU-minutes.", "Of these, the runs added for the analysis of the Fermi level (methods run: r²SCAN) used 17 vCPU-minutes.", "A calculation may also rest on runs that weren't added for it."]}}